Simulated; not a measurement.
{"formula": "Yb2Pd3Ge5", "space_group": "Ibam", "property": "electric field gradients and quadrupole couplings", "method": {"name": "r²SCAN", "program": "our DFT code", "known_error": "In our tests on 74 crystals, 83 quadrupole couplings of various elements lay typically 10% from the measured ones, and within 25% four times in five, though small ones can be far off."}, "notes": ["The gradients are for atoms at rest. Vzz is the tensor's principal value of largest size. A coupling is the size of eQVzz/h, for the isotope's tabulated quadrupole moment Q (Stone, IAEA, INDC(NDS)-0833, 2021). A site's number counts its element's sites in the structure's order.", "Spin–orbit coupling is left out, which can move the gradients at and beside Yb. In our tests it moved some heavy elements' by next to nothing, and Bi's in Bi₂Se₃ by over half.", "The remaining notes are on the crystal's structure and ground state.", "r²SCAN binds trivalent Yb too weakly, by about 0.6 eV for each Yb atom beyond its usual error, and divalent YbCl₂ by 0.4, in our tests against measurement. It also puts Yb's filled 4f levels too high, which narrows the gap of a compound of divalent Yb or closes it."], "caution": "Some of these results are doubtful; see the notes after them.", "values": {"sites": {"Yb": {"Vzz_1e21_V_per_m2": null}, "Pd1": {"Vzz_1e21_V_per_m2": 1.12, "asymmetry": 0.21, "isotope": "105Pd", "quadrupole_coupling_size_MHz": 17.8, "highest_NQR_line_MHz": 5.29}, "Pd2": {"Vzz_1e21_V_per_m2": 2.88, "asymmetry": 0.38, "isotope": "105Pd", "quadrupole_coupling_size_MHz": 46.0, "highest_NQR_line_MHz": 13.4}, "Ge1": {"Vzz_1e21_V_per_m2": 5.87, "asymmetry": 0.5, "Vzz_axis": "along c", "isotope": "73Ge", "quadrupole_coupling_size_MHz": 27.8, "highest_NQR_line_MHz": 4.54}, "Ge2": {"Vzz_1e21_V_per_m2": -6.68, "asymmetry": 0.95, "Vzz_axis": "at 50° to its shortest bond (to Pd)", "isotope": "73Ge", "quadrupole_coupling_size_MHz": 31.7, "highest_NQR_line_MHz": 4.87}, "Ge3": {"Vzz_1e21_V_per_m2": -8.32, "asymmetry": 0.58, "Vzz_axis": "at 33° to its shortest bond (to Pd)", "isotope": "73Ge", "quadrupole_coupling_size_MHz": 39.4, "highest_NQR_line_MHz": 6.39}}}, "structure": {"cell": {"a": 10.273, "b": 11.936, "c": 6.04}, "sites": [["Yb", "8j", 0.229, 0.3687, 0], ["Pd", "4a", 0, 0, 0.25], ["Pd", "8j", 0.1101, 0.6416, 0], ["Ge", "4b", 0.5, 0, 0.25], ["Ge", "8g", 0, 0.2222, 0.25], ["Ge", "8j", 0.1591, 0.104, 0]], "relaxed_in": "r²SCAN", "starting_structure": "a calculated one from the Open Quantum Materials Database"}, "ground_state": {"method": "r²SCAN", "program": "our DFT code", "energy_above_hull_meV_per_atom": 4, "magnetic_order": "none"}, "notes_on_the_results": {"notes": ["In 10²¹ V/m², Vzz comes out as +4.18 (asymmetry 0.65) at Yb. That isn't given as a value, since the f shell may be partly filled, and this calculation can't be relied on for which of its orbitals are filled.", "By Löwdin's projections, Ge1's p orbital along the axis of Vzz holds 0.85 electrons, and the two across it 0.98 each on average; Ge2's p orbital along the axis of Vzz holds 1.01 electrons, and the two across it 0.85 each on average; Ge3's p orbital along the axis of Vzz holds 1.06 electrons, and the two across it 0.89 each on average. These counts move charge from anions to cations, so they compare only between sites with like neighbours, and to about 0.03 electron. In our tests an imbalance of under 0.2 electron followed the gradient poorly.", "The gradient at Pd1 and Pd2 is what is left of large parts that cancel. In our repeats of gradients over 0.3 × 10²¹ V/m² that passed our other checks, our DFT code's and VASP's sizes differed by over a quarter at 3 of 36 sites of Pd and 12 of 55 of Pt.", "At Pd1 and Pd2, a coarser mesh of k-points may change the gradient by up to a quarter, or by 0.04 × 10²¹ V/m² where it is small.", "Where the asymmetry is near 1, Vzz's sign and axis say little.", "The remaining notes are on the crystal's structure and ground state.", "Spin–orbit coupling takes the ground state's density of states at the Fermi level from 0.48 to 1.03 per eV per atom. So large a change may come from a sharp peak, and is then unreliable."]}, "run_times": {"this_property": ["Our DFT code, r²SCAN single point with electric field gradients, 2 runs (20 atoms): 61 s (288 k-points) and 1.8 min (540 k-points) on 16 vCPUs (Intel Xeon).", "Our DFT code, r²SCAN single point (20 atoms, 288 k-points): 64 s on 16 vCPUs (Intel Xeon).", "Together these used 62 vCPU-minutes."]}}